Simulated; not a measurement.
{"formula": "MgAgSb", "space_group": "F-43m", "property": "refractive index and optical absorption", "method": {"name": "r²SCAN by independent particles, moved to HSE06's gap, without excitons, local fields, phonons or spin–orbit coupling", "program": "dft", "known_error": "In our tests on 54 crystals with direct gaps over 1.2 eV, it missed the refractive index measured below the gap by 3% on average, while Abbe numbers were about a quarter too high, and absorption near the edge was often only half the measured."}, "notes": ["The onsets share the error of HSE06's gap. In our tests on 80 compounds of Cu or Ag, HSE06 missed the measured gap by 0.35 eV on average, and was usually too narrow.", "The remaining notes are on the crystal's structure and ground state.", "A crystal with this formula and space group has been made, but this one began from another, predicted structure, and needn't have the same arrangement of atoms.", "With spin–orbit coupling a gap in r²SCAN is usually too narrow, so it needn't be nearer the real one than the gap without."], "caution": "Some of these results are doubtful; see the notes after them.", "structure": {"cell": {"a": 6.659}, "sites": [["Mg", "4a", 0, 0, 0], ["Ag", "4b", 0.5, 0.5, 0.5], ["Sb", "4c", 0.25, 0.25, 0.25]], "relaxed_in": "r²SCAN", "starting_structure": "a calculated one from the Open Quantum Materials Database"}, "values": {"refractive_index_at_long_wavelengths": 3.73, "electronic_permittivity": 13.9, "refractive_index_at_589_nm": 4.04, "abbe_number": null, "onset_of_direct_absorption_at_1_per_μm_eV": 0.97, "onset_above_band_gap_eV": 0.1, "onset_of_direct_absorption_at_10_per_μm_eV": 1.74, "direct_absorption_at_589_nm_per_μm": 37, "efficiency_of_an_ideal_solar_cell_0.5_μm_thick_by_direct_absorption_percent": 25.5}, "ground_state": {"method": "r²SCAN", "program": "dft", "energy_above_hull_meV_per_atom": 35, "magnetic_order": "none"}, "notes_on_the_results": {"notes": ["Every transition is moved up by 0.17 eV, which makes the least direct gap 0.88 eV, as in HSE06. That is also its band gap, to within 0.02 eV.", "The transition across r²SCAN's least direct gap, at Γ, is allowed: its Kane energy 2|p|²/m is 10.41 eV, as a mean over polarisations. That is summed over the 3 transitions within about 0.03 eV of the lowest.", "Up to 8 eV, the mean ε₂, smoothed by 0.1 eV, has peaks of 15 at 2.0 eV and 28 at 3.5 eV.", "Light of 589 nm lies above the direct gap, so the index there is the real part of a complex one, which we haven't tested and which can change fast with the wavelength. The index doesn't rise from 656 nm to 486, where it is 4.86 and 3.88, so it has no Abbe number.", "Sunlight (AM1.5G) offers 52.1 mA/cm² above the band gap of 0.86 eV, of which a film 500 nm thick on a mirror, with no reflection at its front, absorbs 48.2. With only the radiative loss of a perfect absorber with that gap, a film's efficiency would be 25.5%.", "Spin–orbit coupling, which is left out, narrows the least direct gap by 0.19 eV, and may move the onsets by as much.", "The remaining notes are on the crystal's structure and ground state.", "Another structure of this formula, one from the Materials Project in space group F-43m too but with its atoms arranged differently, lies 15 meV per atom below the crystal.", "Another structure of this formula, a measured one (COD 1543081) in space group I-4c2, lies 12 meV per atom below the crystal.", "Without spin–orbit coupling, a narrow gap in r²SCAN of a compound of Sb, Te, Hg or Tl can be too wide as well as too narrow."]}, "run_times": {"this_property": ["HSE06 single point with band energies (3 atoms, 6×6×6 k-mesh, bands at 1 k-point): 12 s on 16 vCPUs (Intel Xeon).", "r²SCAN single point with independent-particle optics (3 atoms, 432 k-points, 37 bands, k·p interpolation between the k-points): 14 s on 4 vCPUs (Intel Xeon).", "r²SCAN single point with independent-particle optics (3 atoms, 432 k-points, 1 k-point for the optics, 6 empty bands): 5 s on 4 vCPUs (Intel Xeon).", "Together these used 4.5 vCPU-minutes."]}}